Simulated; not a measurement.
{"formula": "U2SiO8·2H2O", "space_group": "Fddd", "property": "Seebeck coefficient against doping and temperature", "of": {"carriers": "electrons"}, "method": {"name": "Boltzmann equation at a constant relaxation time, on r²SCAN's bands with spin–orbit coupling", "program": "The DFT code and BoltzTraP2 26.3.1", "known_error": "In our only tests with gaps over 1 eV in r²SCAN, on three oxides and TiCoSb, whose gaps reach 2.2 eV, it fell short of all 14 measured coefficients, typically by a third. Our checks add no k-points between the lines that a note describes, so a value can occasionally be off by several times what they show, above all where many bands cross near an edge, as in a supercell."}, "notes": ["Each mass is that of one parabolic band with as many electrons and the same conductivity or Seebeck coefficient.", "While one sign of carrier conducts, the coefficient depends on how the relaxation time changes with energy, and not on its length. The second set of values has scattering in proportion to the density of states, which in doped crystals missed measurements by more, nearly always falling short, and sometimes had the wrong sign.", "Doping only moves the Fermi level in the static crystal's bands, which is crude at 10²¹ per cm³. Phonon drag and polarons are left out, and whether the crystal can be so doped or so heated isn't calculated.", "The remaining notes are on the crystal's structure and ground state.", "Where empty 5f levels set the gap, that in r²SCAN can be far narrower than a hybrid functional's, and we haven't tested it against measurement.", "With spin–orbit coupling a gap in r²SCAN is usually too narrow, so it needn't be nearer the real one than the gap without."], "caution": "Some of these results are doubtful; see the notes after them.", "structure": {"origin_choice": 2, "cell": {"a": 8.092, "b": 11.398, "c": 18.774}, "sites": [["U", "16g", 0.125, 0.125, 0.2938], ["H", "32h", 0.0365, 0.0935, 0.4505], ["Si", "8a", 0.125, 0.125, 0.125], ["O", "16g", 0.125, 0.125, 0.4212], ["O", "32h", 0.023, 0.0443, 0.0682], ["O", "32h", 0.0629, 0.2915, 0.5447]], "relaxed_in": "r²SCAN", "starting_structure": "a measured one from the Crystallography Open Database"}, "values": {"net_doping_per_cm3": [1e+18, 1e+19, 1e+20, 1e+21], "seebeck_coefficient_microvolt_per_K": {"300 K": [-801, -603, -405, -209], "600 K": [-844, -646, -447, -247], "900 K": [-860, -662, -464, -263]}, "seebeck_coefficient_with_scattering_by_density_of_states_microvolt_per_K": {"300 K": [-769, -571, -373, -182], "600 K": [-824, -626, -427, -228], "900 K": [-843, -648, -450, -250]}, "seebeck_coefficient_by_axis_microvolt_per_K": {"a": {"300 K": [-813, -614, -416, -220], "600 K": [-851, -652, -454, -253], "900 K": [-864, -666, -467, -266]}, "b": {"300 K": [-806, -608, -410, -212], "600 K": [-845, -646, -448, -247], "900 K": [-860, -662, -463, -263]}, "c": {"300 K": [-701, -502, -303, -96], "600 K": [-765, -566, -368, -167], "900 K": [-808, -615, -417, -219]}}, "conductivity_over_relaxation_time_1e18_per_ohm_m_s": {"300 K": [0.0012, 0.012, 0.12, 1.1], "600 K": [0.00079, 0.0079, 0.079, 0.75], "900 K": [0.00056, 0.0056, 0.056, 0.53]}, "conductivity_over_relaxation_time_by_axis_1e18_per_ohm_m_s": {"a": {"300 K": [0.0012, 0.011, 0.11, 1.1], "600 K": [0.00083, 0.0083, 0.083, 0.8], "900 K": [0.0006, 0.006, 0.06, 0.58]}, "b": {"300 K": [0.0021, 0.021, 0.21, 2.0], "600 K": [0.0015, 0.015, 0.15, 1.4], "900 K": [0.001, 0.01, 0.1, 0.99]}, "c": {"300 K": [0.00023, 0.0023, 0.023, 0.15], "600 K": [7.4e-05, 0.00074, 0.0072, 0.059], "900 K": [3.9e-05, 0.00039, 0.0038, 0.034]}}, "fermi_level_above_the_conduction_band_bottom_eV": {"300 K": [-0.19, -0.13, -0.07, 0.0], "600 K": [-0.43, -0.31, -0.19, -0.06], "900 K": [-0.68, -0.5, -0.32, -0.14]}, "conductivity_mass_in_electron_masses": {"300 K": [24, 24, 24, 26], "600 K": [36, 36, 36, 37], "900 K": [50, 50, 51, 53]}, "seebeck_mass_in_electron_masses": {"300 K": [11, 11, 11, 10], "600 K": [7.6, 7.6, 7.5, 7.2], "900 K": [5.7, 5.7, 5.7, 5.4]}, "highest_power_factor_over_relaxation_time_1e10_W_per_m_K2_s": {"300 K": 4.8, "600 K": 4.6, "900 K": 3.7}, "doping_at_that_power_factor_per_cm3": {"300 K": 1e+21, "600 K": 1e+21, "900 K": 1e+21}, "seebeck_coefficient_at_that_power_factor_microvolt_per_K": {"300 K": -209, "600 K": -247, "900 K": -263}, "gap_of_these_bands_eV": 2.03}, "ground_state": {"method": "r²SCAN", "program": "dft", "energy_above_hull_meV_per_atom": 4, "magnetic_order": "none"}, "notes_on_the_results": {"notes": ["Those differ slightly, which adds to the error of any difference between the runs, and can by itself fail a check.", "The electrons are so heavy that they may hop rather than move in bands, which the calculation assumes.", "The bands have a gap of 2.03 eV, against a gap of 2.41 eV without spin–orbit coupling. r²SCAN puts empty f bands too low and filled ones too high, so these results would be unreliable if the narrow f bands of U lay near a band edge, which this calculation doesn't tell.", "Within 0.3 eV of their bottom, the conduction bands have minima at Γ (one valley), at the zone-boundary point k = (0, 0, 1) (one valley, 0.04 eV higher), at Γ (one valley, 0.09 eV higher), at the zone-boundary point k = (0, 0, 1) (one valley, 0.09 eV higher) and further off at other points. Here k is in the reciprocal axes of the conventional cell. Valleys with a barrier of under 15 meV between them count as one. Where two bands cross, the interpolation can make the crossing look like a valley.", "The electrons are so heavy that their band is probably the f band of U, so these values are unreliable.", "The sums count the calculated bands' states within 1.2 eV of the band edges, with BoltzTraP2's limit on the Fermi function's argument (fd._FD_XMAX) set to 60. For the second set, our script finds the mean squared velocity at each energy in bins of 0.005 meV, on up to eight randomly shifted k-meshes.", "BoltzTraP2 interpolated the bands from 171 k-points that symmetry leaves distinct, and misses further points near the edges by about 1 meV. The crystal's lattice planes lie up to 9.4 Å apart, so each k-point near a band edge was put on a line of 16 across the zone, at right angles to those planes. As a check, the sums were repeated with lines of half as many, and with a Fourier series that is smoother from one line to the next, each time with other random shifts. That changes the given tables of Seebeck coefficients and conductivities by 2% or less, with a coefficient's size taken as at least 86 μV/K and at most 500.", "The values without an axis are for grains of all orientations side by side. It can conduct under 5% as well along c as it does at best, so the coefficient there is of little use.", "The highest power factor is sought among the dopings of 10¹⁷ to 10²¹ per cm³ that give the coefficient the carriers' own sign, and leave the Fermi level within 0.5 eV of the gap. At 300, 600 and 900 K it is still rising at one of those limits."]}, "run_times": {"this_property": ["r²SCAN+SOC single point with band energies, 2 runs (34 atoms, 32 k-points): 33 s (bands at 26 k-points) and 53 s (bands at 28 k-points) on 16 vCPUs (Intel Xeon).", "r²SCAN+SOC single point with band energies (34 atoms, 32 k-points, bands at 143 k-points): 22 min on 16 vCPUs (Intel Xeon).", "BoltzTraP2, band interpolation and Boltzmann transport, 3 runs (34 atoms, 23 bands): from 16 s (95 irreducible k-points) to 24 s (171 irreducible k-points) on 4 vCPUs (AMD EPYC), summing to 59 s.", "BoltzTraP2, band interpolation and search for valleys (34 atoms, 23 bands, 34 irreducible k-points): 2 s on 4 vCPUs (AMD EPYC).", "Together these used 6.4 vCPU-hours."]}}